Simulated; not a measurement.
{"formula": "MgInGaTe4", "space_group": "I-4", "property": "dielectric response", "method": {"name": "r²SCAN perturbation theory for the field, and r²SCAN+rVV10 finite displacements for the vibrations, at 0 K", "program": "dft", "known_error": "In our tests against measurements, in r²SCAN, electronic permittivities of main-group and closed-shell compounds were typically 4% too high (65 crystals), and static ones under 20 were 4% off (85, mostly measured at room temperature)."}, "notes": ["The indices and the reflectance, at normal incidence, hold well below the gap and above the vibrations, and the polarisability is by Clausius and Mossotti's relation. A single permittivity is a mean over directions, and the single index and the reflectance follow from the mean electronic permittivity. The principal indices are listed lowest first, and the birefringence is their spread.", "Tensors have x along a and y in the plane of a and b, and a Born tensor is that of the atom at its site's listed position, with a row for each direction of the field.", "The listed frequencies are harmonic, at Γ and transverse, with each degenerate set given once. Stability away from Γ wasn't calculated.", "The static permittivity is for a cell that keeps its shape, so it leaves out any part from a piezoelectric strain.", "The values leave out spin–orbit coupling.", "The remaining notes are on the crystal's structure and ground state.", "The gap in r²SCAN+rVV10 is typically 20 to 30% too narrow, by our tests.", "With spin–orbit coupling a gap in r²SCAN+rVV10 is usually too narrow, so it needn't be nearer the real one than the gap without."], "structure": {"cell": {"a": 6.189, "c": 12.177}, "sites": [["Mg", "2a", 0, 0, 0], ["In", "2c", 0, 0.5, 0.25], ["Ga", "2b", 0, 0, 0.5], ["Te", "8g", 0.2128, 0.2621, 0.6313]], "relaxed_in": "r²SCAN+rVV10", "starting_structure": "a calculated one, made by putting other elements into a structure from the Materials Project or the Crystallography Open Database and relaxing it with the learned potential PET-OMat"}, "values": {"static_permittivity": 10.4, "electronic_permittivity": 7.77, "ionic_permittivity": 2.64, "refractive_index": 2.79, "principal_refractive_indices": [2.777, 2.777, 2.809], "birefringence": 0.031, "reflectance_below_the_gap": 0.223, "electronic_polarisability_Å3_per_formula_unit": 38.6, "static_permittivity_tensor": [[10.2, 0, 0], [0, 10.2, 0], [0, 0, 10.9]], "electronic_permittivity_tensor": [[7.71, 0, 0], [0, 7.71, 0], [0, 0, 7.89]], "born_charges_e": [{"site": "Mg", "mean": 2.0, "tensor": [[2.14, -0.44, 0], [0.44, 2.14, 0], [0, 0, 1.71]]}, {"site": "In", "mean": 2.69, "tensor": [[2.59, -0.4, 0], [0.4, 2.59, 0], [0, 0, 2.9]]}, {"site": "Ga", "mean": 2.5, "tensor": [[2.38, 0.66, 0], [-0.66, 2.38, 0], [0, 0, 2.74]]}, {"site": "Te", "mean": -1.8, "tensor": [[-1.98, -0.3, -0.44], [-0.39, -1.57, 0.41], [-0.36, 0.27, -1.84]]}], "infrared_active_frequencies_cm-1": [54, 72, 75, 82, 155, 170, 195, 207, 239, 254], "permittivity_that_each_adds": [0.02, 0.08, 0.22, 0.13, 0.34, 0.51, 0.47, 0.09, 0.54, 0.23], "other_optical_frequencies_cm-1": [98, 125, 137], "highest_polar_longitudinal_frequency_cm-1": 267}, "ground_state": {"method": "r²SCAN+rVV10", "program": "dft", "energy_above_hull_meV_per_atom": 0, "magnetic_order": "none"}, "notes_on_the_results": {"notes": ["Of the 2.64 that the ions add to the mean permittivity, 0.54 comes from the vibration at 239 cm⁻¹ (kinetic energy 89% Mg and 10% Te), 0.51 from that at 170 cm⁻¹ (55% In and 44% Te) and 0.47 from that at 195 cm⁻¹ (68% Ga and 30% Te). The lowest vibration that adds 0.1 or more is at 75 cm⁻¹ (69% Te and 13% In), and adds 0.22. The polar vibrations' mean frequency, weighted by what each adds and taken over inverse squares, is 139 cm⁻¹. That leaves out those under 72 cm⁻¹, which together add only 0.02.", "The lowest optical vibration's kinetic energy is 72% Te and 16% In, and the highest one's 81% Mg and 10% Te."]}, "run_times": {"this_property": ["r²SCAN+rVV10 finite-difference Γ-point phonons with their ground state (7 atoms, 75 k-points): 39 s on 16 vCPUs (AMD EPYC).", "r²SCAN DFPT permittivity and Born charges with their ground state (7 atoms, 75 k-points, 7×7×7 k-mesh for the density and further k-points of its own for the field's response): 74 s on 16 vCPUs (AMD EPYC).", "Together these used 30 vCPU-minutes."]}}